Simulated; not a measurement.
{"formula": "Cs2SrP2O7", "space_group": "C2/c", "property": "band gap under pressure", "method": {"name": "r²SCAN, from cells of slightly less and more volume with the shape and atoms relaxed, at 0 K", "program": "dft", "known_error": "In our tests of r²SCAN on nine mostly stiff crystals without moments, the gap's dE/d ln V was on average 1.0 eV from the measured one and its dE/dP 7 meV per GPa, though a soft crystal's error per GPa can be many times that."}, "notes": ["The remaining notes are on the crystal's structure and ground state.", "The gap in r²SCAN is typically 20 to 30% too narrow, by our tests."], "caution": "Some of these results are doubtful; see the notes after them.", "values": {"gap_slope_with_pressure_meV_per_GPa": 113, "gap_slope_with_log_volume_eV": -5.37, "least_direct_gap_slope_with_log_volume_eV": -5.37, "hydrostatic_bulk_modulus_GPa": 47.5}, "structure": {"cell": {"a": 10.58, "b": 6.079, "c": 13.522, "beta": 106.37}, "sites": [["Cs", "8f", 0.144, 0.2737, 0.6666], ["Sr", "4c", 0.25, 0.25, 0], ["P", "8f", 0.0351, 0.232, 0.3676], ["O", "4e", 0, 0.3278, 0.25], ["O", "8f", 0.0975, 0.2096, 0.1099], ["O", "8f", 0.1059, 0.0132, 0.3699], ["O", "8f", 0.1208, 0.4145, 0.4281]], "relaxed_in": "r²SCAN", "starting_structure": "a measured one from the Crystallography Open Database"}, "ground_state": {"method": "r²SCAN", "program": "dft", "energy_above_hull_meV_per_atom": 0, "band_gap_eV": 5.73, "magnetic_order": "none"}, "notes_on_the_results": {"notes": ["With 2% less and more volume (steps of 0.02 in ln V), and the shape and atoms relaxed, the pressure changes by +1.00 and −0.90 GPa, which is a bulk modulus of 47.5 GPa. Each 1% of volume changes a by 0.26%, b by 0.27% and c by 0.41%, and the angles too.", "The r²SCAN gap changes by +107 meV when squeezed and by −108 meV when stretched, so dE/d ln V is −5.37 eV and dE/dP is 113.2 meV per GPa.", "The gap stays direct, so the least direct gap has nearly the same slope.", "Its elastic constants didn't settle whether the structure is mechanically stable, and these results are for it with its symmetry kept."]}, "run_times": {"this_property": ["r²SCAN relaxation in a fixed cell, 7 runs (24 atoms, 100 k-points): from 16 s (1 step) to 44 s (6 steps) on 16 vCPUs (AMD EPYC), summing to 3.4 min.", "r²SCAN single point with band energies, 3 runs (24 atoms, 30 k-points, bands at 32 k-points): 9 to 13 s each on 16 vCPUs, summing to 31 s.", "Together these used 63 vCPU-minutes."]}}